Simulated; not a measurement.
{"step": "SiCl2* → SiCl* + Cl*", "face": "CoSi₂(110)", "about": "Part of a network of reactions for the thermal atomic layer deposition of CoSi2 on itself. The slab was cut from the crystal at rev-vdW-DF2's lattice (a = 5.349 Å), and is 7.6 Å thick, with its lowest 60% of atoms held and Co and Si outermost. In rev-vdW-DF2 its surface energy is 16% above that of the lowest face that was tried, (111), at chemical potentials midway between those of the film's equilibria with its two neighbouring solids. In rev-vdW-DF2's tests of this slab with Cl, CO and an adatom, a finer k-mesh than the energies' moved an energy of adsorption by up to 0.03 eV (1.8%), a wider cell (where the site was the same) by 0.02 eV (1.3%), and more held layers by 0.03 eV (1.8%), where the percentages are of those energies' mean size.", "method": "Plane-wave PAW DFT in our DFT code. rev-vdW-DF2 made the structures and vibrations, from starts that learned potentials proposed, and r²SCAN+rVV10, optB88-vdW and RPBE are single points on those structures. optB88-vdW is close kin to rev-vdW-DF2, so their agreement shows little, and RPBE has no dispersion, so it binds large fragments too weakly. A star marks what is adsorbed. Each fragment is alone in its cell on a clean face, where a film that grows is crowded and rough. Energies are electronic, with no zero-point energy unless they say so. The slab is Co30Si60, with its lowest 54 atoms held, in a cell of 1.21 nm² by 25 Å, with a dipole correction. Its k-mesh is 2×2 shifted for structures and 3×3 shifted for energies, which are extrapolated from a Gaussian smearing of 0.2 eV. Each energy had a search for lower electronic states. rev-vdW-DF2's also tested for a magnet, and the other methods have spin only where it found one. Wavenumbers are with the slab held still, so by the reduced mass the stretch of a bond to one of its atoms is too low, by up to about half where that atom is much the lighter. Reactants and products are each at their lowest found, and apart, from runs that aren't among those timed here. Free molecules and solids were relaxed in rev-vdW-DF2 too, in cells and meshes of their own, and each method has one cutoff for them and the slab. Atoms count as bonded within 1.22 times the sum of their covalent radii plus 0.1 Å, and hollows of different stacking aren't told apart.", "search": "The learned potential PET-MAD began 18 scans and 40 guesses with the bonds half made, and refined the lowest, which it also tried at 24 other places. Another learned potential climbed from 32 copies of the lowest tops. DFT tried 4 of the lowest paths, and a lower one may exist. Moves between sites and conformers are taken to be faster than the step. One calculator jumped between all these structures, which is the likely cause of any warning on its trajectory's energy.", "known_errors": ["Against 15 barriers of small molecules on Ru, Rh, Ir and NiAl, derived from measurements (three are those of functionals that match molecular beams, one of them RPBE), the mean absolute error was 0.41 eV (46% of the mean size) in rev-vdW-DF2, 0.50 (55%) in r²SCAN+rVV10, 0.35 (39%) in optB88-vdW and 0.16 (18%) in RPBE. On average rev-vdW-DF2 put the 7 from the gas 0.56 eV (77%) too low, the 5 splittings on the surface 0.29 eV (31%) too low and the 3 recombinations 0.28 eV (22%) too high. In rev-vdW-DF2, 29 differences between them of over 0.2 eV (0.87 on average) were 58% off, and 86% had the right sign. So rev-vdW-DF2 missed our pass mark (0.2 eV and 25%, with differences under 50% off and 85% right in sign). RPBE met it. Trends between faces are barely tested. No measured case had a halogen, a precursor or a large ligand, or was on Mo or a silicide.", "A random 162 steps were searched again on PET-MAD alone, about three times as hard and from another seed. In rev-vdW-DF2 its top was over 0.1 eV lower (about 14% of a typical barrier) in 24, and that much higher in 11. Only 10 of the lower ones were converged saddles that lead to the products, and those were at most 0.5 eV lower.", "As a test of the program alone, VASP made r²SCAN+rVV10 single points on the same structures for 1099 steps of smaller fragments without spin. Its barriers differed from our DFT code's by a mean 0.004 eV (0.6% of their mean size), and by at most 0.03."], "outcome": "The top is a saddle that was converged on DFT's forces, with a negative curvature along its mode. DFT relaxations from its two sides gave the structures before and after it. Those could stop at 0.05 eV/Å, so either may be a shelf and no true minimum.", "top_above_the_reactants_eV": {"rev-vdW-DF2": 0.34, "r²SCAN+rVV10": 0.31, "optB88-vdW": 0.47, "RPBE": 0.35, "range": "0.16 eV, 44% of their mean size (0.16 eV without RPBE)"}, "top_above_the_free_molecule_eV": {"rev-vdW-DF2": -1.83, "r²SCAN+rVV10": -2.3, "optB88-vdW": -1.68, "RPBE": -1.17, "range": "1.13 eV, 65% of their mean size (0.62 eV without RPBE)", "signs": "agree"}, "reaction_energy_eV": {"rev-vdW-DF2": -0.48, "r²SCAN+rVV10": -0.7, "optB88-vdW": -0.32, "RPBE": -0.48, "range": "0.38 eV, 77% of their mean size (0.38 eV without RPBE)", "signs": "agree"}, "rates": {"about": "By transition-state theory, at kT/h over the highest in free energy of the top and the two sides, with no tunnelling, diffusion or count of equivalent paths. Where two fragments meet, a constant is per site, and is to be multiplied by both coverages. The adsorbate's atoms vibrate harmonically on a rigid slab, with imaginary modes and those under 50 cm⁻¹ raised to that, which understates the entropy of what is loosely bound.", "°C": [200, 300, 400], "forward": {"rev-vdW-DF2_zero_point_change_to_the_top_eV": -0.03, "rev-vdW-DF2_prefactor_over_the_top_at_300_°C_per_s": "4.1e+12", "log10_rate_constant_per_s": {"rev-vdW-DF2": [9.2, 9.9, 10.3], "r²SCAN+rVV10": [9.6, 10.1, 10.5], "optB88-vdW": [7.9, 8.7, 9.3], "RPBE": [9.2, 9.8, 10.3], "range": [1.7, 1.4, 1.2], "range_without_RPBE": [1.7, 1.4, 1.2]}}, "backward": {"rev-vdW-DF2_zero_point_change_to_the_top_eV": -0.02, "rev-vdW-DF2_prefactor_over_the_top_at_300_°C_per_s": "8.3e+12", "log10_rate_constant_per_s": {"rev-vdW-DF2": [4.3, 5.8, 6.9], "r²SCAN+rVV10": [2.3, 4.1, 5.5], "optB88-vdW": [4.6, 6.1, 7.1], "RPBE": [4.3, 5.8, 6.9], "range": [2.3, 2.0, 1.6], "range_without_RPBE": [2.3, 2.0, 1.6]}}, "from_the_gas": {"about": "Of an ideal gas that is trapped at every collision, and then either leaves or takes this step, on 15 sites a nm².", "collisions_per_site_and_s_at_10_Pa": [8100.0, 7400.0, 6800.0], "log10_chance_per_collision": {"rev-vdW-DF2": [0.0, 0.0, 0.0], "r²SCAN+rVV10": [0.0, 0.0, 0.0], "optB88-vdW": [0.0, 0.0, 0.0], "RPBE": [0.0, 0.0, 0.0], "range": [0.0, 0.0, 0.0], "range_without_RPBE": [0.0, 0.0, 0.0]}}}, "in_rev-vdW-DF2": {"apart": {"SiCl2*": "Si to 1 Co and 1 Si", "Cl*": "Cl to 1 Co and 1 Si", "SiCl*": "Si to 2 Co and 4 Si"}, "along_the_path": {"before": {"eV_against_the_top_on_the_structures_mesh": -0.15, "parting_Si2–Cl3_Å": 2.18, "bonded": "Si to 1 Co and 2 Si; Cl to 1 Co"}, "top": {"eV_against_the_top_on_the_structures_mesh": 0.0, "parting_Si2–Cl3_Å": 2.61, "bonded": "Si to 1 Co and 4 Si; Cl to 1 Co"}, "after": {"eV_against_the_top_on_the_structures_mesh": -0.87, "parting_Si2–Cl3_Å": 4.09, "bonded": "Si to 2 Co and 4 Si; Cl to 1 Co and 1 Si"}}, "at_the_top": {"bonds_to_the_slab_Å": {"Si2–Co(s)": [2.61], "Si2–Si(s)": [2.61, 2.62, 2.7, 2.72], "Cl3–Co(s)": [2.31]}, "own_bonds_Å": {"Cl1–Si2": 2.08, "Si2–Cl3": 2.61}, "bader_charge_e": -0.36, "bader_charges_e": {"Cl1": -0.71, "Si2": 0.9, "Cl3": -0.55}, "work_function_eV": {"clean": 5.09, "with_it": 5.45}, "d_band_centre_of_the_bonded_atoms_when_clean_eV": -1.17, "largest_move_of_a_slab_atom_Å": 0.26, "wavenumbers_cm-1": "107i 53 66 71 130 175 187 243 501", "structure_Å": "Cl1 0.00 0.00 3.17; Si2 0.81 0.30 1.27; Cl3 3.00 1.06 2.48; Co(s) 3.05 1.07 0.17; Si(s) -1.12 1.69 -0.01; Si(s) 0.17 -2.01 -0.01; Si(s) 1.20 2.54 0.00; Si(s) 2.52 -1.23 0.00"}}, "notes": ["No barrier was sought between the gas and its adsorbed state."], "run_times": ["a search for a fragment's poses with the learned potential PET-MAD (93 atoms): 707 s on 16 vCPUs (Intel Xeon).", "a search for a step's saddles with the learned potential PET-MAD (93 atoms): 578 s on 16 vCPUs (AMD EPYC).", "rev-vdW-DF2 search for a saddle and its ends in our DFT code, with the learned potential PET-MAD choosing the steps, 2 runs (93 atoms): 456 to 729 s each on 16 vCPUs (AMD EPYC).", "rev-vdW-DF2 relaxation of a slab in our DFT code (90 atoms): 25 s on 16 vCPUs (AMD EPYC).", "rev-vdW-DF2 single point on a slab in our DFT code, with a search for lower electronic states, 3 runs (90 to 93 atoms): 59 to 470 s each on 16 vCPUs (AMD EPYC, Intel Xeon).", "r²SCAN+rVV10 single point on a slab in our DFT code, with a search for lower electronic states, 2 runs (90 to 93 atoms): 132 to 149 s each on 16 vCPUs (AMD EPYC).", "optB88-vdW single point on a slab in our DFT code, with a search for lower electronic states, 2 runs (90 to 93 atoms): 45 to 154 s each on 16 vCPUs (AMD EPYC, Intel Xeon).", "RPBE single point on a slab in our DFT code, with a search for lower electronic states, 2 runs (90 to 93 atoms): 38 to 67 s each on 16 vCPUs (AMD EPYC, Intel Xeon).", "searches for saddles and their ends with a learned potential, and not DFT (93 atoms): 18 s on one shared H100.", "rev-vdW-DF2 force constants of an adsorbate by finite differences in our DFT code (93 atoms): 287 s on 16 vCPUs (AMD EPYC)."]}